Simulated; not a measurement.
{"formula": "CaLa4Se5", "space_group": "I4/m", "property": "plasma frequency and Fermi velocity", "method": {"name": "r²SCAN+rVV10", "program": "The DFT code and BoltzTraP2 26.3.1", "known_error": "In our tests on 28 metals, its plasma frequencies missed the measured ones by 13% in the median and were mostly too high, most of all in the magnets Fe and FeSn, at 1.7 and 2.6 times the measured."}, "notes": ["BoltzTraP2 interpolated the bands from 2130 irreducible k-points. The sums over the Fermi surface are at 300 K, without spin–orbit coupling. The plasma frequency is Drude's, unscreened. All electrons are taken to have one mean free path λ, which isn't calculated. Correlations that make electrons heavier are left out."], "values": {"plasma_frequency_eV": 4.07, "rms_fermi_velocity_1e5_m_per_s": 5.97, "resistivity_times_mean_free_path_1e-16_ohm_m2": 18.9, "lowest_plasma_frequency_eV": 3.77, "highest_plasma_frequency_eV": 4.61, "resistivity_times_mean_free_path_along_best_axis_1e-16_ohm_m2": 15.1, "resistivity_times_mean_free_path_along_worst_axis_1e-16_ohm_m2": 21.6}, "structure": {"cell": {"a": 9.561, "c": 6.049}, "sites": [["Ca", "2a", 0, 0, 0], ["La", "8h", 0.1982, 0.4019, 0], ["Se", "2b", 0, 0, 0.5], ["Se", "8h", 0.0981, 0.7087, 0]], "relaxed_in": "r²SCAN+rVV10", "starting_structure": "a calculated one from the Alexandria database"}, "ground_state": {"method": "r²SCAN+rVV10", "program": "dft", "energy_above_hull_meV_per_atom": 26, "magnetic_order": "none"}, "notes_on_the_results": {"notes": ["The plasma frequency is 3.77 eV in the ab plane and 4.61 along c, with a root mean square of 4.07. On their own k-mesh, these sums have 0.49 states per eV and atom at the Fermi level.", "The resistivity times λ is 21.6 × 10⁻¹⁶ Ω m² in the ab plane and 15.1 along c, with a harmonic mean of 18.9."]}, "run_times": {"this_property": ["r²SCAN+rVV10 single point with band energies, 10 runs (10 atoms, 160 k-points): from 10 s (bands at 42 k-points) to 52 s (bands at 1,065 k-points) on 16 vCPUs (AMD EPYC), summing to 4.5 min.", "BoltzTraP2, band interpolation and Boltzmann transport, 5 runs (10 atoms, 5 bands): from 5 s (42 irreducible k-points) to 33 s (2,130 irreducible k-points) on 4 vCPUs (AMD EPYC), summing to 57 s.", "Together these used 76 vCPU-minutes."]}}